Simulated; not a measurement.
{"formula": "RbMnO2", "space_group": "P-1", "property": "dielectric response", "method": {"name": "r²SCAN+U (U = 1.7 eV on Mn) finite displacements for the vibrations and the Born charges, by forces and Berry phases, and HSE06 perturbation theory for the electronic permittivity, at 0 K, in its magnetic order", "program": "dft", "known_error": "In our tests of this method on magnetic insulators in which HSE06 gave a value, most of them with a U, the electronic permittivity was typically 5% from the measured one (12 crystals, whose mean errors reached 10%), and the static one typically 7% (15, many measured at room temperature, whose mean errors reached 21%)."}, "notes": ["Perturbation theory here doesn't take r²SCAN with spin, so the electronic permittivity is HSE06's, on the same structure.", "The indices and the reflectance, at normal incidence, hold well below the gap and above the vibrations, and the polarisability is by Clausius and Mossotti's relation. A single permittivity is a mean over directions, and the single index and the reflectance follow from the mean electronic permittivity. The principal indices are listed lowest first, and the birefringence is their spread.", "Tensors have x along a and y in the plane of a and b, and a Born tensor is that of the atom at its site's listed position, with a row for each direction of the field. An element's sites are numbered in the structure's order.", "The listed frequencies are harmonic, at Γ and transverse, with each degenerate set given once. Stability away from Γ wasn't calculated.", "The remaining notes are on the crystal's structure and ground state.", "In our tests on oxides, the gap in r²SCAN with a U missed measured ones by 0.5 eV on average, and was about as often too wide as too narrow.", "r²SCAN+U can choose the wrong magnetic order, or give one to a crystal that really has none."], "structure": {"cell": {"a": 6.564, "b": 7.725, "c": 8.498, "alpha": 77.54, "beta": 88.49, "gamma": 78.83}, "sites": [["Rb", "2i", 0.0191, 0.457, 0.2673], ["Rb", "2i", 0.1535, 0.1113, 0.6185], ["Rb", "2i", 0.1724, 0.1291, 0.0288], ["Mn", "2i", 0.4016, 0.6729, 0.0487], ["Mn", "2i", 0.404, 0.6764, 0.3816], ["Mn", "2i", 0.4156, 0.6777, 0.7144], ["O", "2i", 0.2128, 0.763, 0.2007], ["O", "2i", 0.2277, 0.7686, 0.5365], ["O", "2i", 0.2284, 0.7772, 0.8626], ["O", "2i", 0.3888, 0.3807, 0.4464], ["O", "2i", 0.3897, 0.382, 0.1075], ["O", "2i", 0.3968, 0.3734, 0.7794]], "relaxed_in": "r²SCAN+U (U = 1.7 eV on Mn)", "starting_structure": "a calculated one from the Materials Project"}, "values": {"static_permittivity": 7.92, "electronic_permittivity": 3.28, "ionic_permittivity": 4.64, "refractive_index": 1.81, "principal_refractive_indices": [1.64, 1.759, 2.015], "birefringence": 0.375, "reflectance_below_the_gap": 0.083, "electronic_polarisability_Å3_per_formula_unit": 7.09, "static_permittivity_tensor": [[5.74, -0.01, 0.29], [-0.01, 7.11, 1.13], [0.29, 1.13, 10.9]], "electronic_permittivity_tensor": [[2.92, -0.19, 0.06], [-0.19, 2.93, 0.27], [0.06, 0.27, 4.0]], "born_charges_e": [{"site": "Rb1", "mean": 1.29, "tensor": [[1.94, 0.14, -0.07], [0, 0.92, 0.01], [-0.04, 0, 1.0]]}, {"site": "Rb2", "mean": 1.29, "tensor": [[1.33, -0.09, 0.01], [-0.08, 1.47, -0.1], [0, -0.09, 1.07]]}, {"site": "Rb3", "mean": 1.29, "tensor": [[1.4, 0.05, -0.03], [0.04, 1.42, -0.09], [-0.03, -0.09, 1.05]]}, {"site": "Mn1", "mean": 2.53, "tensor": [[1.51, -0.48, 0.15], [-0.46, 1.62, 0.6], [0.15, 0.58, 4.47]]}, {"site": "Mn2", "mean": 2.53, "tensor": [[1.51, -0.44, 0.17], [-0.41, 1.56, 0.68], [0.18, 0.73, 4.52]]}, {"site": "Mn3", "mean": 2.57, "tensor": [[1.53, -0.47, 0.18], [-0.49, 1.67, 0.68], [0.21, 0.69, 4.51]]}, {"site": "O1", "mean": -1.95, "tensor": [[-1.65, 0.34, -0.08], [0.43, -1.41, -0.26], [-0.11, -0.28, -2.8]]}, {"site": "O2", "mean": -1.95, "tensor": [[-1.55, 0.35, -0.1], [0.41, -1.42, -0.39], [-0.2, -0.41, -2.88]]}, {"site": "O3", "mean": -1.96, "tensor": [[-1.49, 0.4, -0.12], [0.47, -1.5, -0.34], [-0.04, -0.35, -2.9]]}, {"site": "O4", "mean": -1.86, "tensor": [[-1.49, 0.07, -0.05], [0.04, -1.42, -0.23], [-0.06, -0.23, -2.68]]}, {"site": "O5", "mean": -1.89, "tensor": [[-1.5, 0.06, -0.02], [0.04, -1.51, -0.32], [-0.01, -0.29, -2.65]]}, {"site": "O6", "mean": -1.89, "tensor": [[-1.53, 0.08, -0.05], [0.01, -1.41, -0.24], [-0.04, -0.26, -2.72]]}], "infrared_active_frequencies_cm-1": [63, 67, 71, 85, 90, 97, 104, 119, 142, 158, 170, 192, 208, 212, 233, 239, 281, 296, 320, 334, 353, 432, 470, 488, 490, 496, 501, 548, 559, 587, 599, 609, 643], "permittivity_that_each_adds": [0.74, 0.22, 0.04, 0.08, 0.19, 0.1, 0.15, 0.45, 0.02, 0.5, 0.02, 0.0, 0.0, 0.0, 0.02, 0.01, 0.01, 0.02, 0.01, 0.01, 0.32, 0.04, 0.82, 0.0, 0.32, 0.09, 0.17, 0.01, 0.0, 0.07, 0.0, 0.17, 0.01], "other_optical_frequencies_cm-1": [57, 61, 70, 77, 83, 92, 106, 108, 112, 123, 133, 153, 164, 185, 201, 218, 223, 232, 235, 274, 311, 324, 335, 369, 444, 476, 483, 490, 496, 500, 548, 556, 583, 602, 619, 638], "highest_polar_longitudinal_frequency_cm-1": 693}, "ground_state": {"method": "r²SCAN+U", "program": "dft", "energy_above_hull_meV_per_atom": 0, "magnetic_order": "antiferromagnetic"}, "notes_on_the_results": {"notes": ["Of the 4.64 that the ions add to the mean permittivity, 0.82 comes from the vibration at 470 cm⁻¹ (kinetic energy 69% O and 31% Mn), 0.74 from that at 63 cm⁻¹ (63% Rb, 24% Mn and 13% O) and 0.50 from that at 158 cm⁻¹ (55% Rb, 28% Mn and 18% O). The polar vibrations' mean frequency, weighted by what each adds and taken over inverse squares, is 113 cm⁻¹.", "The lowest optical vibration's kinetic energy is 97% Rb, and the highest one's 77% O and 23% Mn.", "The structure's symmetry forbids piezoelectricity.", "For comparison, the crystal was relaxed again and calculated wholly in PBEsol, with a U of 3.9 eV on Mn. Its volume there is 1.0% smaller. Its gap on the k-mesh is then 2.52 eV. That gives a mean electronic permittivity of 3.71 and a static one of 8.55, with the lowest vibration at 57 cm⁻¹. That relaxation, and any run in PBEsol with phonons or Berry phases, count in this record's times, but not in its values."]}, "run_times": {"this_property": ["r²SCAN+U finite-difference Γ-point phonons with their ground state (48 atoms, 24 k-points, spin-polarised): 77 min on 16 vCPUs (Intel Xeon).", "r²SCAN+U single point with Berry-phase polarisation, 73 runs (48 atoms, 36 k-points, spin-polarised): 54 s to 5.2 min each on 16 vCPUs, summing to 3.1 h.", "HSE06 single point (48 atoms, 8 k-points, spin-polarised): 50 min on 16 vCPUs (Intel Xeon).", "HSE06 DFPT permittivity and Born charges with their ground state (48 atoms, 8 k-points, further k-points of its own for the field's response, spin-polarised): 39 min on 32 vCPUs (Intel Xeon).", "PBEsol+U single point, 3 runs (48 atoms, spin-polarised): from 12 s (12 k-points) to 53 s (48 k-points) on 16 vCPUs (Intel Xeon), summing to 79 s.", "PBEsol+U search for the lowest filling of the orbitals (48 atoms, 6 k-points, spin-polarised, light settings): 16 s on 16 vCPUs (Intel Xeon).", "PBEsol+U relaxation (48 atoms, 12 k-points, spin-polarised, 5 steps): 45 s on 16 vCPUs (Intel Xeon).", "PBEsol+U single point with band energies, 2 runs (48 atoms, 48 k-points, spin-polarised): 77 s (bands at 30 k-points) and 2.1 min (bands at 70 k-points) on 16 vCPUs (Intel Xeon).", "PBEsol+U DFPT Γ-point phonons, permittivity and Born charges with their ground state (48 atoms, 24 k-points, further k-points of its own for the field's response, spin-polarised): 26 min on 16 vCPUs (Intel Xeon).", "Together these used 113 vCPU-hours."]}}